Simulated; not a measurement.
{"material": "amorphous Hf₈₀Zr₁₁Al₉ oxide", "family": "amorphous high-κ oxides", "design": {"base": "Hf", "second": "Al", "second_percent": 9, "third": "Zr", "third_percent": 11, "fourth": null, "fourth_percent": 0, "nitrogen": 0}, "nominal_atomic_percent": {"Al": 3.05, "Hf": 27.07, "O": 66.16, "Zr": 3.72}, "method": "The learned potential PET-MAD-S 1.6 cooled 6 melts of about 100 atoms (starting temperature 4200 to 4400 K) at 93 to 280 K/ps, with its pressure corrected to DFT's, to 45% of their starting temperature, and then to 300 K in a few ps. r²SCAN+rVV10 then relaxed each glass's atoms and volume at 0 K. Springs kept the hot anions from pairing. So fast a quench leaves more disorder than a real glass has, and the composition may really crystallise or unmix. VASP then calculated the cells in r²SCAN+rVV10 at one k-point, without spin. A cell counts as relaxed if no force is over 0.15 eV/Å. A learned potential proposes how the ions follow a strain or a field, and directions in which it slides are pinned. That can leave one cell's modulus a fifth too high. The moduli are Voigt's averages, an upper bound. Neighbours are counted within 1.32 times the cation's usual distance to its three nearest anions, and their means are over the cations. The mean bond length averages each kind of bond's median. The formation energy is from the elements' crystals and molecules, whose runs had their own cutoff and k-meshes, with no correction. The electrons' responses are plain r²SCAN's. The spectrum is of independent electrons on a finer mesh, with the empty bands raised by HSE06's shift. Tauc's line is fitted where α is 30,000 to 200,000 per cm, and no gap is given where it ends well below the cells' lowest transitions. The index is at 633 nm, from ε∞ in a finite field, with that spectrum's dispersion.", "check_against_measurements": {"summary": "Against measurements on dense films and bulk glasses of oxides and oxynitrides, this method's mean error, and its root-mean-square error in a change, were: density 1% low and 5% (45 cases); Young's modulus 18% low and 21% (29 cases); index 1% high and 3% (34 cases); dielectric constant κ 3% low and 37% (76 cases); Tauc gap 13% low and 23% (31 cases, and 1 with no value). Over amorphous materials of all sorts, they were 1% high and 2% for 50 bond lengths, and 1% high and 13% for 53 coordination numbers. No formation energy or thermal conductivity was compared.", "properties": {"density": {"bar": "met", "least_change_taken_as_resolved": "12%"}, "Young's modulus": {"bar": "missed, with an error in a change of 21% (23% among films), against a bar of 11% and 64% for predicting no change", "least_change_taken_as_resolved": "26%"}, "refractive index": {"bar": "missed, with an error in a change of 4.1% among films, against a bar of 3.5% and 19% for predicting no change", "least_change_taken_as_resolved": "7%"}, "dielectric constant κ": {"bar": "missed, with an error in a change of 37% (45% among films), against a bar of 15% and 90% for predicting no change", "least_change_taken_as_resolved": "57%"}, "Tauc gap": {"bar": "missed, with an error in a change of 23%, against a bar of 9% and 39% for predicting no change", "least_change_taken_as_resolved": "26%"}, "mean bond length": {"bar": "missed, with an error in a change of 2.7% among films, against a bar of 2% and 22% for predicting no change", "least_change_taken_as_resolved": "4%"}, "mean coordination number": {"bar": "missed, with an error in a change of 13% (15% among films), against a bar of 10% and 69% for predicting no change", "least_change_taken_as_resolved": "17%"}}}, "density_g_per_cm3": {"mean": 8.696, "standard_error": 0.111, "cells": 6}, "youngs_modulus_gpa": {"mean": 155.504, "standard_error": 2.533, "cells": 5}, "refractive_index": {"mean": 2.072, "standard_error": 0.011, "cells": 4}, "static_dielectric_constant": {"mean": 18.605, "standard_error": 0.851, "cells": 4}, "tauc_gap_ev": {"mean": 5.411, "standard_error": 0.027, "cells": 4}, "mean_coordination": {"mean": 6.361, "standard_error": 0.056, "cells": 6}, "mean_bond_length_angstrom": {"mean": 2.092, "standard_error": 0.004, "cells": 6}, "formation_energy_ev_per_atom": {"mean": -3.686, "standard_error": 0.008, "cells": 6}, "reuss_lower_bound_on_youngs_modulus_gpa": 145.199, "neighbours": {"Al": {"O": {"number": 4.778, "median_distance_angstrom": 1.811}}, "Hf": {"O": {"number": 6.506, "median_distance_angstrom": 2.109}}, "O": {"Al": {"number": 0.218, "median_distance_angstrom": 1.811}, "Hf": {"number": 2.668, "median_distance_angstrom": 2.109}, "Zr": {"number": 0.367, "median_distance_angstrom": 2.133}}, "Zr": {"O": {"number": 6.591, "median_distance_angstrom": 2.133}}}, "spectrum": {"note": "Near and below the gap it includes the defect states that so fast a quench leaves.", "photon_energy_ev": [4.4, 4.9, 5.4, 5.9, 6.4, 6.9, 7.4, 7.9, 8.4], "epsilon_2": [0.0, 0.0, 0.044, 0.315, 1.101, 2.385, 3.886, 4.9, 5.255]}, "notes_on_the_results": {"remarks": ["1 of the 6 melts showed Bragg peaks at first, and ended amorphous only when cooled again, faster.", "Cell 5 gave no elastic constants. They came out unstable, which this method's noise can cause.", "HSE06's highest filled and lowest empty levels at Γ, which may be a defect's, lie 5.19, 5.24, 5.30, 5.31 eV apart in the cells. It puts the six levels on each side of the gap 1.13 eV further apart, on average, than r²SCAN does.", "Tauc's line is fitted to the cells' mean r²SCAN spectrum of independent electrons, raised by that much, where α is 30,000 to 200,000 cm⁻¹. α first reaches 10,000 cm⁻¹ at 5.60 eV and 100,000 cm⁻¹ at 6.30 eV.", "The cells' own indices are 2.072, 2.103, 2.053, 2.059, and those cells' mean density is 8.577 g/cm³."]}, "run_times": ["melt and quench on the learned potential PET-MAD-S 1.6 (with VASP's single points, to correct its pressure), 6 runs (98 to 103 atoms): 5,572 to 10,737 s each on 4 vCPUs (AMD EPYC, Intel Xeon).", "r²SCAN+rVV10 relaxation in VASP, 6 runs (98 to 103 atoms): 286 to 463 s each on 16 vCPUs (AMD EPYC, Intel Xeon).", "r²SCAN response to a field in VASP, 4 runs (98 to 103 atoms): 1,055 to 2,575 s each on 16 vCPUs (AMD EPYC, Intel Xeon).", "r²SCAN+rVV10 force constants in VASP, 4 runs (98 to 103 atoms): 808 to 1,071 s each on 16 vCPUs (AMD EPYC).", "r²SCAN+rVV10 elastic constants in VASP, 5 runs (98 to 103 atoms): 805 to 1,424 s each on 16 vCPUs (AMD EPYC).", "HSE06 levels in VASP, 4 runs (98 to 103 atoms): 205 to 630 s each on 16 vCPUs (AMD EPYC).", "r²SCAN optical spectrum in VASP, 4 runs (98 to 103 atoms): 458 to 2,298 s each on 16 vCPUs (AMD EPYC, Intel Xeon).", "r²SCAN+rVV10 elastic constants in VASP, with no result: 928 s on 16 vCPUs (AMD EPYC)."]}